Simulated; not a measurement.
{"formula": "CaPdNpSe3", "space_group": "P2_1/m", "property": "relaxed structure and formation energy", "method": {"name": "r²SCAN", "program": "dft", "known_error": "On compounds of Pa to Cm in our tests, with or without rVV10, it missed over 50 measured formation enthalpies by 0.07 to 0.08 eV per atom and 147 volumes by 2.2% on average."}, "notes": ["A learned potential took the relaxation's first steps, and DFT finished it. No distortion of lower symmetry was looked for, except any that an order of spins or orbitals brings, so the crystal may be unstable against one.", "The values with spin–orbit coupling rest on a further run, with no atom moved and the spins started along c. All the others leave it out. With Pa to Cm we haven't tested the coupling's effect on the formation energy against measurement, and it can differ much between functionals and between programs.", "The hull is built from a list of measured and predicted phases of these elements, in the same method. Most of those were relaxed by a learned potential and then loosely by DFT, which in a few left the potential's cell as it was.", "In our tests the cohesive energies of 22 transition metals missed by 0.4 eV per atom on average, and a compound carries its elements' errors in proportion.", "In our tests the cohesive energies of Th to Cm missed by up to 1 eV per atom.", "The states at the Fermi level are averaged over about 0.1 eV.", "A label such as Se1 counts that element's sites, in the structure's order.", "Our list of phases has no other structure of this formula, so none was compared.", "A partly filled 5f shell has several states in r²SCAN, and a calculation can end in one that is up to 0.1 eV per atom above the lowest, with another gap and another ranking of the magnetic orders. In our tests, r²SCAN's volumes for metals with moments on uranium, plutonium or americium ran from 6% too small to 15% too large.", "The moments on neptunium are the spins alone, without the orbital moment, which opposes the spin and is usually as large or larger. The real moments on neptunium, and their order, may be quite different, and in many such metals they vanish.", "Neptunium has no stable isotope, so this crystal is radioactive.", "r²SCAN can give a metal moments that are too large, or that the real one lacks, and can choose the wrong order."], "caution": "Some of these results are doubtful; see the notes after them.", "structure": {"cell": {"a": 8.361, "b": 4.075, "c": 9.096, "beta": 106.02}, "sites": [["Ca", "2e", 0.1945, 0.25, 0.222], ["Pd", "2e", 0.1034, 0.25, 0.5295], ["Np", "2e", 0.6905, 0.25, 0.183], ["Se", "2e", 0.0824, 0.25, 0.8593], ["Se", "2e", 0.5703, 0.25, 0.8464], ["Se", "2e", 0.7334, 0.25, 0.499]], "relaxed_in": "r²SCAN", "before_relaxation": {"source": "a calculated one from the Alexandria database", "space_group": "P2_1/m", "cell": {"a": 8.263, "b": 4.066, "c": 9.007, "beta": 104.23}, "sites": [["Ca", "2e", 0.1906, 0.25, 0.2363], ["Pd", "2e", 0.1101, 0.25, 0.5574], ["Np", "2e", 0.6816, 0.25, 0.1735], ["Se", "2e", 0.0864, 0.25, 0.8579], ["Se", "2e", 0.5721, 0.25, 0.8429], ["Se", "2e", 0.7314, 0.25, 0.4893]]}}, "values": {"formation_energy_eV_per_atom": -1.58, "energy_above_hull_meV_per_atom": 83, "cohesive_energy_eV_per_atom": 4.6, "band_gap_eV": 0.0, "states_at_fermi_level_per_eV_per_atom": 0.24, "unenhanced_sommerfeld_coefficient_mJ_per_K2_per_mol_of_atoms": 0.56, "density_g_per_cm3": 6.92, "volume_Å3_per_atom": 24.82, "magnetic_order": "ferromagnetic", "kind_of_order_is_decided_in_this_method": false, "net_moment_μB_per_formula_unit": 3.58, "formation_energy_with_spin_orbit_eV_per_atom": -1.541, "band_gap_with_spin_orbit_eV": 0.0, "states_at_fermi_level_with_spin_orbit_per_eV_per_atom": 0.5, "dimensions_of_bonding": 3, "is_polar": false, "nearest_neighbours_Å": {"Pd–Se": 2.51, "Np–Se": 2.8, "Ca–Se": 3.01}, "neighbours": {"Ca": "7 Se at 3.01 to 3.18 Å and 1 Pd at 3.10 Å", "Pd": "4 Se (2 at 2.51, 1 at 3.03 and 1 at 3.05 Å), 2 Pd at 2.63 Å, 1 Ca at 3.10 Å and 2 Np at 3.39 Å", "Np": "6 Se at 2.80 to 2.95 Å and 2 Pd at 3.39 Å [NpSe₆ octahedron, angles 83 to 104°]", "Se1": "2 Np at 2.88 Å, 3 Ca (2 at 3.02 and 1 at 3.17 Å) and 1 Pd at 3.05 Å", "Se2": "3 Np (2 at 2.94 and 1 at 2.95 Å) and 2 Ca at 3.01 Å", "Se3": "3 Pd (2 at 2.51 and 1 at 3.03 Å), 1 Np at 2.80 Å and 2 Ca at 3.18 Å"}, "lowest_mixture_of_other_formulas": [{"formula": "Np2Se3", "space_group": "Pnma", "share_of_atoms": 0.417, "formation_energy_eV_per_atom": -1.964, "structure_is_by_analogy": true}, {"formula": "CaSe", "space_group": "Fm-3m", "share_of_atoms": 0.333, "formation_energy_eV_per_atom": -2.324, "structure_is_from": "the Materials Project"}, {"formula": "Pd7Se4", "space_group": "P2_12_12", "share_of_atoms": 0.204, "formation_energy_eV_per_atom": -0.302, "structure_is_from": "the Materials Project"}, {"formula": "Pd4Se", "space_group": "P-42_1c", "share_of_atoms": 0.046, "formation_energy_eV_per_atom": -0.174, "structure_is_from": "the Materials Project"}], "energy_above_that_mixture_meV_per_atom": 83}, "notes_on_the_results": {"notes": ["Another state ties with parallel spins, which are shown by convention.", "Through its 7 Se, Ca shares faces with 2 Ca, edges with 2 Ca, 3 Pd and 4 Np, and corners with 3 Pd and 6 Np. Through its 4 Se, Pd shares edges with 3 Ca, 2 Pd and 2 Np, and corners with 3 Ca, 2 Pd (Pd–Se–Pd 109°) and 1 Np. Through its 6 Se, Np shares edges with 4 Ca, 2 Pd and 4 Np, and corners with 6 Ca and 1 Pd.", "The formation energy is relative to fcc Ca, fcc Pd (ferromagnetic in r²SCAN, unlike the real metal; the moments lower that metal by about 10 meV per Pd atom), α-Np and trigonal Se.", "The magnetic order is undecided, since a further order might lie lower by a rougher run, and the search that included it couldn't be completed.", "Its electrons could fill whole bands, but these overlap the next by at least 1.35 eV. DFT can miss strong correlation in the 5f bands of neptunium, so the real states at the Fermi level may be quite different.", "Spin–orbit coupling's change in the states at the Fermi level is so large that it may come from a sharp peak in the density of states, and is then unreliable."]}, "run_times": {"relaxation_and_ground_state": ["The learned potential PET-OMat, first guess at the structure, which DFT may not use (12 atoms): 9 s on 4 vCPUs (AMD EPYC).", "r²SCAN single point (12 atoms, 36 k-points, spin-polarised): 1.9 min on 4 vCPUs (Intel Xeon).", "r²SCAN single point, 16 runs (spin-polarised): from 59 s (12 atoms, 120 k-points, light settings) to 21 min (48 atoms, 36 k-points, light settings) on 16 vCPUs (Intel Xeon), summing to 54 min.", "r²SCAN single point, 5 runs (spin-polarised): from 8.4 min (24 atoms, 180 k-points) to 58 min (48 atoms, 36 k-points, light settings) on 32 vCPUs, summing to 2.4 h.", "r²SCAN relaxation, 4 runs (spin-polarised): from 6.1 min (12 atoms, 144 k-points, 10 steps) to 18 min (12 atoms, 300 k-points, 11 steps) on 16 vCPUs (Intel Xeon), summing to 55 min.", "r²SCAN relaxation (24 atoms, 72 k-points, spin-polarised, 6 steps): 49 min on 32 vCPUs (Intel Xeon).", "r²SCAN relaxation, with its SCF unconverged, 2 runs (48 atoms, 40 k-points, spin-polarised): 39 to 73 min each on 16 vCPUs (Intel Xeon).", "r²SCAN relaxation, out of memory (48 atoms, 40 k-points, spin-polarised): 7 s on 32 vCPUs (Intel Xeon).", "r²SCAN single point, with its SCF unconverged, 2 runs (48 atoms, 90 k-points, spin-polarised): 45 to 75 min each on 32 vCPUs (Intel Xeon).", "r²SCAN single point, out of memory (48 atoms, 90 k-points, spin-polarised): 3 s on 32 vCPUs (Intel Xeon).", "r²SCAN single point with band energies (12 atoms, 300 k-points, bands at 190 k-points, spin-polarised): 3.8 min on 16 vCPUs (Intel Xeon).", "r²SCAN single point with density of states (12 atoms, 72 k-points, 576-point k-mesh for the density of states, spin-polarised): 70 s on 16 vCPUs (Intel Xeon).", "r²SCAN+SOC single point with density of states (12 atoms, 72 k-points, 576-point k-mesh for the density of states): 5.8 min on 16 vCPUs (AMD EPYC).", "Together these used 230 vCPU-hours."]}}